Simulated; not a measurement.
{"series": "Ions by the loss of X from La(OEt)2X, in the gas", "what_changes": "the ligand X", "about": "These values are gathered from the members' own records, and the series may have further members that aren't given here. A pair of members is compared in the methods that have both. The methods disagree on it if two put it in opposite orders, each by more than any stated margin, and it's otherwise too close to tell if one is within that margin. Signs are counted likewise. A percentage is null where the mean size is within the margin. Agreement between methods doesn't show that they're right.", "quantities": [{"quantity": "the threshold at 0 K of dissociative attachment, with the electron on what is lost, in eV", "methods_and_checks": ["A threshold is the least energy that an electron has to bring for the parts at rest, with no barrier or resonance calculated, and a negative one means that the step gives out energy. Single points in PySCF, in a triple-zeta basis with diffuse functions (quadruple zeta for CCSD(T)), on ωB97X-D3(BJ) structures, with a shared spin–orbit shift and, unless the value is vertical, zero-point energy. A member may never have been made. Each ion has the lowest form that any start reached. Other isomers weren't searched for, and may lie lower. Thresholds of attachment aren't checked against measurements."], "members": [{"member": "e⁻ + LaH(OEt)2 → La(OEt)2 + H⁻ (X = H)", "ωB97M-V": 2.13, "PBE0-D3(BJ)": 2.06, "r²SCAN-D4": 1.99, "B2GP-PLYP-D3(BJ)": 2.14, "CCSD(T)": 2.03}, {"member": "e⁻ + La(NH2)(OEt)2 → La(OEt)2 + NH2⁻ (X = NH2, amido)", "ωB97M-V": 3.27, "PBE0-D3(BJ)": 3.16, "r²SCAN-D4": 3.09, "B2GP-PLYP-D3(BJ)": 3.15, "CCSD(T)": 3.09}, {"member": "e⁻ + La(OH)(OEt)2 → La(OEt)2 + OH⁻ (X = OH, hydroxo)", "ωB97M-V": 3.52, "PBE0-D3(BJ)": 3.37, "r²SCAN-D4": 3.35, "B2GP-PLYP-D3(BJ)": 3.35, "CCSD(T)": 3.36}, {"member": "e⁻ + La(OEt)3 → La(OEt)2 + OEt⁻ (X = OEt, ethoxo)", "ωB97M-V": 3.08, "PBE0-D3(BJ)": 2.9, "r²SCAN-D4": 2.84, "B2GP-PLYP-D3(BJ)": 2.99}], "agreement": {"margin": 0.05, "all methods": {"on_each_member's_sign": {"agree": 4, "disagree": 0}, "on_each_pair's_order": {"agree": 6, "disagree": 0}}, "PBE0-D3(BJ) against ωB97M-V": {"on_each_member's_sign": {"agree": 4, "disagree": 0}, "on_each_pair's_order": {"agree": 6, "disagree": 0}, "mean_difference": -0.127, "mean_absolute_difference_as_percent_of_the_mean_size": 4.2, "mean_absolute_difference_in_changes_between_members_as_percent_of_their_mean_size": 8.5}, "r²SCAN-D4 against ωB97M-V": {"on_each_member's_sign": {"agree": 4, "disagree": 0}, "on_each_pair's_order": {"agree": 6, "disagree": 0}, "mean_difference": -0.183, "mean_absolute_difference_as_percent_of_the_mean_size": 6.1, "mean_absolute_difference_in_changes_between_members_as_percent_of_their_mean_size": 7.1}, "B2GP-PLYP-D3(BJ) against ωB97M-V": {"on_each_member's_sign": {"agree": 4, "disagree": 0}, "on_each_pair's_order": {"agree": 6, "disagree": 0}, "mean_difference": -0.0925, "mean_absolute_difference_as_percent_of_the_mean_size": 3.3, "mean_absolute_difference_in_changes_between_members_as_percent_of_their_mean_size": 13.1}, "CCSD(T) against ωB97M-V": {"on_each_member's_sign": {"agree": 3, "disagree": 0}, "on_each_pair's_order": {"agree": 3, "disagree": 0}, "mean_difference": -0.147, "mean_absolute_difference_as_percent_of_the_mean_size": 4.9, "mean_absolute_difference_in_changes_between_members_as_percent_of_their_mean_size": 5.8}}}, {"quantity": "the threshold at 0 K of dissociative ionisation, in eV", "methods_and_checks": ["A threshold is the least energy that an electron has to bring for the parts at rest, with no barrier or resonance calculated, and a negative one means that the step gives out energy. Single points in PySCF, in a triple-zeta basis with diffuse functions (quadruple zeta for CCSD(T)), on ωB97X-D3(BJ) structures, with a shared spin–orbit shift and, unless the value is vertical, zero-point energy. A member may never have been made. Each ion has the lowest form that any start reached. Other isomers weren't searched for, and may lie lower. The check that follows covers only the members that are marked as within it. On 16 measured thresholds of dissociative ionisation (of halomethanes, three hydrides and three carbonyls), ωB97M-V is off by a mean of 0.25 eV (2.1%), which passes the limit of 3% that was set beforehand, as do its trends."], "members": [{"member": "e⁻ + LaH(OEt)2 → La(OEt)2⁺ + H + 2 e⁻ (X = H)", "ωB97M-V": 7.56, "PBE0-D3(BJ)": 7.4, "r²SCAN-D4": 7.41, "B2GP-PLYP-D3(BJ)": 7.4, "CCSD(T)": 7.5}, {"member": "e⁻ + La(NH2)(OEt)2 → La(OEt)2⁺ + NH2 + 2 e⁻ (X = NH2, amido)", "ωB97M-V": 8.61, "PBE0-D3(BJ)": 8.46, "r²SCAN-D4": 8.36, "B2GP-PLYP-D3(BJ)": 8.55, "CCSD(T)": 8.56}, {"member": "e⁻ + La(OH)(OEt)2 → La(OEt)2⁺ + OH + 2 e⁻ (X = OH, hydroxo)", "ωB97M-V": 9.89, "PBE0-D3(BJ)": 9.71, "r²SCAN-D4": 9.7, "B2GP-PLYP-D3(BJ)": 9.84, "CCSD(T)": 9.88}, {"member": "e⁻ + La(OEt)3 → La(OEt)2⁺ + OEt + 2 e⁻ (X = OEt, ethoxo)", "note": "OEt keeps 1 imaginary mode, of up to 64i cm⁻¹, which pushing the atoms that way didn't remove.", "ωB97M-V": 9.3, "PBE0-D3(BJ)": 9.12, "r²SCAN-D4": 9.07, "B2GP-PLYP-D3(BJ)": 9.35}], "agreement": {"margin": 0.05, "all methods": {"on_each_member's_sign": {"agree": 4, "disagree": 0}, "on_each_pair's_order": {"agree": 6, "disagree": 0}}, "PBE0-D3(BJ) against ωB97M-V": {"on_each_member's_sign": {"agree": 4, "disagree": 0}, "on_each_pair's_order": {"agree": 6, "disagree": 0}, "mean_difference": -0.167, "mean_absolute_difference_as_percent_of_the_mean_size": 1.9, "mean_absolute_difference_in_changes_between_members_as_percent_of_their_mean_size": 1.4}, "r²SCAN-D4 against ωB97M-V": {"on_each_member's_sign": {"agree": 4, "disagree": 0}, "on_each_pair's_order": {"agree": 6, "disagree": 0}, "mean_difference": -0.205, "mean_absolute_difference_as_percent_of_the_mean_size": 2.3, "mean_absolute_difference_in_changes_between_members_as_percent_of_their_mean_size": 4.4}, "B2GP-PLYP-D3(BJ) against ωB97M-V": {"on_each_member's_sign": {"agree": 4, "disagree": 0}, "on_each_pair's_order": {"agree": 6, "disagree": 0}, "mean_difference": -0.055, "mean_absolute_difference_as_percent_of_the_mean_size": 0.9, "mean_absolute_difference_in_changes_between_members_as_percent_of_their_mean_size": 8.3}, "CCSD(T) against ωB97M-V": {"on_each_member's_sign": {"agree": 3, "disagree": 0}, "on_each_pair's_order": {"agree": 3, "disagree": 0}, "mean_difference": -0.04, "mean_absolute_difference_as_percent_of_the_mean_size": 0.5, "mean_absolute_difference_in_changes_between_members_as_percent_of_their_mean_size": 2.1}}}, {"quantity": "the threshold at 0 K of dissociative attachment, with the electron on what remains, in eV", "methods_and_checks": ["A threshold is the least energy that an electron has to bring for the parts at rest, with no barrier or resonance calculated, and a negative one means that the step gives out energy. Single points in PySCF, in a triple-zeta basis with diffuse functions (quadruple zeta for CCSD(T)), on ωB97X-D3(BJ) structures, with a shared spin–orbit shift and, unless the value is vertical, zero-point energy. A member may never have been made. Each ion has the lowest form that any start reached. Other isomers weren't searched for, and may lie lower. Thresholds of attachment aren't checked against measurements."], "members": [{"member": "e⁻ + LaH(OEt)2 → La(OEt)2⁻ + H (X = H)", "ωB97M-V": 2.26, "PBE0-D3(BJ)": 2.09, "r²SCAN-D4": 2.22, "B2GP-PLYP-D3(BJ)": 2.04, "CCSD(T)": 1.96}, {"member": "e⁻ + La(NH2)(OEt)2 → La(OEt)2⁻ + NH2 (X = NH2, amido)", "ωB97M-V": 3.31, "PBE0-D3(BJ)": 3.15, "r²SCAN-D4": 3.17, "B2GP-PLYP-D3(BJ)": 3.18, "CCSD(T)": 3.02}, {"member": "e⁻ + La(OH)(OEt)2 → La(OEt)2⁻ + OH (X = OH, hydroxo)", "ωB97M-V": 4.6, "PBE0-D3(BJ)": 4.4, "r²SCAN-D4": 4.52, "B2GP-PLYP-D3(BJ)": 4.48, "CCSD(T)": 4.34}, {"member": "e⁻ + La(OEt)3 → La(OEt)2⁻ + OEt (X = OEt, ethoxo)", "note": "OEt keeps 1 imaginary mode, of up to 64i cm⁻¹, which pushing the atoms that way didn't remove.", "ωB97M-V": 4.0, "PBE0-D3(BJ)": 3.81, "r²SCAN-D4": 3.88, "B2GP-PLYP-D3(BJ)": 3.98}], "agreement": {"margin": 0.05, "all methods": {"on_each_member's_sign": {"agree": 4, "disagree": 0}, "on_each_pair's_order": {"agree": 6, "disagree": 0}}, "PBE0-D3(BJ) against ωB97M-V": {"on_each_member's_sign": {"agree": 4, "disagree": 0}, "on_each_pair's_order": {"agree": 6, "disagree": 0}, "mean_difference": -0.18, "mean_absolute_difference_as_percent_of_the_mean_size": 5.1, "mean_absolute_difference_in_changes_between_members_as_percent_of_their_mean_size": 1.8}, "r²SCAN-D4 against ωB97M-V": {"on_each_member's_sign": {"agree": 4, "disagree": 0}, "on_each_pair's_order": {"agree": 6, "disagree": 0}, "mean_difference": -0.095, "mean_absolute_difference_as_percent_of_the_mean_size": 2.7, "mean_absolute_difference_in_changes_between_members_as_percent_of_their_mean_size": 4.4}, "B2GP-PLYP-D3(BJ) against ωB97M-V": {"on_each_member's_sign": {"agree": 4, "disagree": 0}, "on_each_pair's_order": {"agree": 6, "disagree": 0}, "mean_difference": -0.122, "mean_absolute_difference_as_percent_of_the_mean_size": 3.5, "mean_absolute_difference_in_changes_between_members_as_percent_of_their_mean_size": 7.9}, "CCSD(T) against ωB97M-V": {"on_each_member's_sign": {"agree": 3, "disagree": 0}, "on_each_pair's_order": {"agree": 3, "disagree": 0}, "mean_difference": -0.283, "mean_absolute_difference_as_percent_of_the_mean_size": 8.4, "mean_absolute_difference_in_changes_between_members_as_percent_of_their_mean_size": 1.7}}}]}